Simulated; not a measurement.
{"formula": "Mg2In2Se5", "space_group": "P-3m1", "property": "band gap under pressure", "method": {"name": "r²SCAN+rVV10, from cells of slightly less and more volume with the shape and atoms relaxed, at 0 K", "program": "dft", "known_error": "In our tests of r²SCAN on nine mostly stiff crystals without moments, the gap's dE/d ln V was on average 1.0 eV from the measured one and its dE/dP 7 meV per GPa, though a soft crystal's error per GPa can be many times that."}, "notes": ["Its molecules, chains or layers are only weakly bound to one another, so the modulus, and any slope per GPa, is rough."], "caution": "The crystal's structure or ground state is in some doubt; see the notes after the results.", "structure": {"cell": {"a": 4.021, "c": 16.431}, "sites": [["Mg", "2d", "1/3", "2/3", 0.0957], ["In", "2d", "1/3", "2/3", 0.6714], ["Se", "1a", 0, 0, 0], ["Se", "2d", "1/3", "2/3", 0.404], ["Se", "2d", "1/3", "2/3", 0.8233]], "relaxed_in": "r²SCAN+rVV10", "starting_structure": "a calculated one, made by putting other elements into a structure from the Materials Project or the Crystallography Open Database and relaxing it with the learned potential PET-OMat"}, "values": {"gap_slope_with_pressure_meV_per_GPa": 53.8, "gap_slope_with_log_volume_eV": -1.96, "least_direct_gap_slope_with_log_volume_eV": -1.96, "hydrostatic_bulk_modulus_GPa": 36.4}, "ground_state": {"method": "r²SCAN+rVV10", "program": "dft", "energy_above_hull_meV_per_atom": 11, "band_gap_eV": 1.06, "magnetic_order": "none"}, "notes_on_the_results": {"notes": ["With 2% less and more volume (steps of 0.02 in ln V), and the shape and atoms relaxed, the pressure changes by +0.82 and −0.64 GPa, which is a bulk modulus of 36.4 GPa. Each 1% of volume changes a by 0.25% and c by 0.51%.", "The r²SCAN+rVV10 gap changes by +44 meV when squeezed and by −34 meV when stretched, so dE/d ln V is −1.96 eV and dE/dP is 53.8 meV per GPa.", "The gap stays direct, so the least direct gap has nearly the same slope.", "The remaining notes are on the crystal's structure and ground state.", "At its size, the gap in r²SCAN+rVV10 is typically 20 to 40% too narrow, by our tests, and can be under half the real one."]}, "run_times": {"this_property": ["r²SCAN+rVV10 relaxation in a fixed cell, 7 runs (9 atoms, 225 k-points): from 8 s (1 step) to 20 s (5 steps) on 16 vCPUs (AMD EPYC), summing to 97 s.", "r²SCAN+rVV10 single point with band energies, 3 runs (9 atoms, 72 k-points, bands at 26 k-points): 12 to 15 s each on 4 vCPUs (AMD EPYC), summing to 41 s.", "Together these used 29 vCPU-minutes."]}}